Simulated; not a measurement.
{"formula": "Li3AlH6", "space_group": "R-3", "property": "orbital make-up of the electronic states", "method": {"name": "r²SCAN, with Löwdin's projections of the states", "program": "our DFT code", "known_error": "In our tests on 61 crystals, our DFT code and VASP agreed within 0.05 eV on a centre and 1 point on a share nine times in ten, but another choice of orbitals often changes a share by 10 to 60% of itself, and typically moves a centre by 0.1 eV, or by 0.3 for an early metal's d and 0.7 for a metal's p."}, "notes": ["Our DFT code projects the states on free atoms' orbitals, made orthogonal by Löwdin's method, and our own script averages over energy, so counts and shares are approximate.", "A shell's centre is the mean energy of the middle 80% of its filled states, over all its element's atoms, and its marks are the means around their 10% and 90% points. Its count includes its share of the bonds, so a formally empty shell has one too.", "Energies are from the valence-band top, and states are counted down to −12 eV, or −17 for Al 3p. A shell may have gaps between its marks, so its centre is a mean and needn't be a level. Weight in a distant band can pull a mark far out, and the centre too.", "The shares of the highest filled and the lowest empty state are means over any states that are degenerate with them. Those within 0.3 eV can differ, since a flatter band nearby can outweigh that state.", "The remaining notes are on the crystal's structure and ground state.", "The gap in r²SCAN is typically 20 to 30% too narrow, by our tests."], "caution": "Some of these results are doubtful; see the notes after them.", "structure": {"cell": {"a": 7.984, "c": 9.411}, "sites": [["Li", "18f", 0.0431, 0.2685, 0.2078], ["Al", "3a", 0, 0, 0], ["Al", "3b", 0, 0, 0.5], ["H", "18f", 0.0227, 0.1828, 0.8883], ["H", "18f", 0.027, 0.195, 0.4003]], "relaxed_in": "r²SCAN", "starting_structure": "a measured one, of the deuterated compound, from the Crystallography Open Database"}, "values": {"filled_shells": {"Al 3p": {"electrons_per_atom": 2.1, "centre_eV": -3.32, "lower_mark_eV": -4.3, "upper_mark_eV": -2.1}, "H 1s": {"electrons_per_atom": 1.4, "centre_eV": -2.54, "lower_mark_eV": -5.9, "upper_mark_eV": -0.5}}, "shares_within_0.3_eV_of_the_valence_band_top_percent": {"H 1s": 95, "Al 3p": 1, "the rest": 4}, "shares_within_0.3_eV_of_the_conduction_band_bottom_percent": {"Al 3p": 9, "H 1s": 6, "the rest": 85}, "shares_of_the_highest_filled_state_percent": {"H 1s": 96, "Al 3p": 1, "the rest": 3}, "shares_of_the_lowest_empty_state_percent": {"Al 3p": 10, "H 1s": 6, "the rest": 84}}, "ground_state": {"method": "r²SCAN", "program": "our DFT code", "energy_above_hull_meV_per_atom": 0, "magnetic_order": "none"}, "notes_on_the_results": {"notes": ["The rest of the states lies in shells that aren't named, such as most elements' outer s, or in no orbital, as between the atoms. At the conduction-band bottom it is so large that the named shells are a poor description. Most metals' empty p shells aren't projected on, so their neighbours' counts and shares take in part of that weight."]}, "run_times": {"this_property": ["Our DFT code, r²SCAN single point with density of states (20 atoms, 5×5×5 k-mesh, 10×10×10 k-mesh for the density of states): 6 s on 16 vCPUs (AMD EPYC)."]}}